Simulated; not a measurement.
{"material": "amorphous SiO₂/largely crystalline HfO₂ with an oxide layer of 50% Dy and 50% Zr, at 10.9×10¹⁴ cations/cm²", "family": "thinner and thicker dipole layers between amorphous silica and largely crystalline hafnia", "design": {"dopant": "Dy", "codopant": "Zr", "share": 50, "cations": 12}, "added_cations_1e14_per_cm2": {"Dy": 5.44, "Zr": 5.44}, "method": "Learned potentials made this structure. NEP89 quenched the two films, and PET-MAD relaxed them, and then, with every mass set to 25 u, melted the middle of the stack at 5000 K, held it at 3200 K for 4.5 ps, cooled it to 1400 K in 9 ps and then to 100 K, and relaxed it. r²SCAN in our DFT code at 500 eV (PAW, Γ point, dipole correction) then relaxed it for up to 12 steps, towards 0.12 eV/Å. Atoms tagged 0 stayed where the potentials put them, and those tagged 2 moved as one body. The undoped stacks' and crystalline oxides' values were calculated beforehand in our DFT code, with the same PAW files. A threshold shift is the vacuum step of a blank, which is the same stack with a layer of HfO₂, less this stack's. The learned potential is poor for open 4f shells, so it melted Y in place of Dy, and only the DFT relaxation tells the two apart. There Dy is trivalent, with its 4f electrons held in the core, so their levels are left out of the gap. The blank's layer has as many cations as this one. What HSE06 adds to the blank is taken from a blank with eight. No cell was tested for whether bonds still join the silica to the hafnia.", "check_against_measurements": "At this dose the method failed its check. With La, Al and Y, mean shifts from the blank were 0.37 V off, where predicting no shift gives 0.29, though the three came out in the measured order. From the stack with no layer, which wasn't the check's zero, they were 0.20 V off. The measured values were interpolated or scaled from other doses, and the other elements and quantities are unchecked at this one. Measured with Dy alone, in other stacks: about −0.25 V from a 1 nm cap, of which an unknown share reached the interface (Van Elshocht et al., Journal of Vacuum Science and Technology B 27, 209, 2009). No measured shift was compared for Zr.", "limits": "There is no silicon channel, gate metal or fixed charge, and the layer was put at the interface by hand. The potentials have no explicit long-range electrostatics. PET-MAD's energies favour large dipoles more than r²SCAN's do, so it probably exaggerates differences between layers. The slab's free faces can set its gap. The melt's height is fixed by an assumed volume for each oxide, which the added thickness mostly repeats.", "note": "This is one small glass. Its step scatters from glass to glass by 0.6 to 1.2 V, depending on the layer, so only the mean of many is a prediction. A state's shares are as our DFT code divides it among the atoms, and another division would give other shares.", "caution": "Some of these results are doubtful; see the notes after them.", "zero_of_the_shifts": "The blank only adds HfO₂ to HfO₂, which should shift nothing, yet its vacuum step lies 0.41 ± 0.05 V from that of the stack with no layer, for an unknown cause. So the zero of these shifts is unsure by about that much, and those from the blank were mostly more negative than the measured ones. This layer's mean shift is negative from the blank and positive from the stack with no layer, so the calculation doesn't show which way it moves a threshold.", "threshold_shift_of_all_cells_V": {"mean": -0.297, "standard_error": 0.068, "cells": 128, "mean_from_the_stack_with_no_layer": 0.113}, "r2SCAN": {"vacuum_step_hafnia_less_silica_eV": -0.656, "slab_gap_eV": 4.152, "highest_filled_state_shares": {"O": 0.95, "Si": 0.01, "Hf": 0.01, "Zr": 0.01, "Dy": 0.02}, "lowest_empty_state_shares": {"O": 0.38, "Si": 0.0, "Hf": 0.62, "Zr": 0.0, "Dy": 0.0}, "threshold_shift_V": -0.742, "largest_force_left_eV_per_angstrom": 0.133, "dopants": {"Dy": {"effective_coordination_number": 5.36, "oxygen_bond_angstrom": 2.281, "share_of_its_oxygens_on_Si": 0.46, "share_of_its_oxygens_on_Hf": 0.49}, "Zr": {"effective_coordination_number": 4.99, "oxygen_bond_angstrom": 2.071, "share_of_its_oxygens_on_Si": 0.41, "share_of_its_oxygens_on_Hf": 0.41}}, "Si_O_Si_bridges": 39, "oxygens_on_one_Si": 18, "O_O_bonds": 0}, "structure_from_the_learned_potentials": {"cell_angstrom": [10.5, 10.5, 31.0], "elements": "O Si O O O Si Si Si Si O O Si O O Si O O Si O O O Si O O O O O Si Si Si O O O O O Si O Si O Si O O O Si Si O O O Si Si O O Si O Si O O O O O O Si O O Si O O O O O O Si Hf O O Hf O Hf O Hf O O Hf O Hf O O O O O Hf Hf Hf O O Hf O O O Hf O Hf O Hf O O O O Hf Hf Hf Hf O Hf O O O Hf O O O O O Hf O Hf O O O O Hf O O O O Hf O O O O O Hf O O O Zr O O Dy O O O Zr O O Zr Zr O O O Dy O Zr O Zr O O Dy O Dy O Dy O O Dy O O", "tags": "000101101000011110101101111000110100010111000001100111101000011001010111222211211122221111112221221122221111221112222112212122111112211121222211111111111111111111111111111111111", "positions_angstrom": [[9.705, 2.914, 5.487], [5.353, 4.503, 6.898], [2.316, 9.972, 6.012], [5.886, 3.643, 10.806], [0.91, 6.389, 7.828], [0.179, 5.427, 15.654], [4.514, 2.734, 11.111], [0.956, 6.766, 6.229], [1.912, 8.59, 11.261], [6.154, 0.969, 8.094], [7.594, 1.298, 5.925], [10.492, 2.656, 8.638], [0.578, 3.699, 7.542], [8.363, 8.327, 10.532], [4.697, 6.579, 14.843], [2.205, 7.196, 10.421], [2.056, 9.941, 10.36], [9.18, 1.547, 6.264], [5.735, 10.34, 10.293], [6.654, 5.392, 6.519], [3.974, 6.068, 13.537], [6.569, 1.36, 15.968], [1.204, 1.643, 9.016], [9.846, 1.388, 13.797], [1.228, 5.224, 14.431], [5.45, 8.002, 14.676], [7.966, 3.263, 13.501], [7.882, 5.614, 7.524], [3.874, 9.891, 6.549], [2.011, 6.292, 9.013], [9.58, 2.297, 18.238], [6.706, 6.157, 10.319], [5.508, 2.968, 6.381], [0.304, 4.611, 12.096], [10.183, 0.298, 5.914], [0.75, 9.684, 6.477], [4.953, 0.424, 5.846], [8.115, 6.9, 9.835], [9.308, 1.839, 7.862], [10.455, 4.765, 10.563], [10.005, 10.416, 10.387], [3.361, 3.627, 11.733], [0.666, 5.363, 5.405], [6.073, 1.426, 6.528], [3.725, 6.947, 6.711], [9.153, 5.271, 6.68], [5.13, 4.514, 8.519], [1.491, 4.983, 9.843], [8.283, 1.682, 13.424], [10.303, 4.247, 6.221], [4.221, 5.457, 6.254], [9.898, 3.386, 9.927], [0.865, 0.091, 9.462], [6.019, 9.743, 12.814], [6.316, 4.69, 9.659], [3.804, 10.355, 8.113], [7.625, 1.159, 12.005], [2.442, 7.147, 5.775], [4.506, 8.368, 6.474], [0.769, 9.697, 8.111], [0.193, 8.203, 6.012], [6.185, 0.44, 11.748], [3.319, 9.492, 15.708], [7.91, 7.113, 8.175], [4.909, 0.551, 9.062], [2.856, 8.644, 12.521], [7.689, 4.542, 8.745], [4.205, 1.87, 9.742], [3.37, 6.848, 8.307], [5.001, 1.521, 12.158], [9.45, 5.999, 10.178], [9.495, 9.178, 11.369], [0.898, 6.61, 25.156], [0.889, 2.608, 23.588], [0.897, 5.133, 23.772], [4.395, 1.356, 25.168], [9.889, 3.953, 21.955], [2.759, 10.201, 19.594], [2.647, 5.46, 25.588], [0.908, 2.501, 21.529], [4.6, 9.261, 19.879], [9.736, 9.682, 17.548], [6.145, 4.019, 24.062], [6.147, 0.208, 25.595], [0.894, 1.353, 25.168], [7.893, 10.387, 23.774], [8.053, 10.462, 20.125], [2.606, 3.836, 21.926], [2.676, 8.792, 21.717], [6.848, 0.31, 17.161], [2.618, 4.99, 20.168], [5.969, 5.028, 20.326], [7.896, 6.609, 25.159], [4.392, 7.857, 23.581], [0.895, 10.388, 23.767], [7.87, 3.541, 18.126], [2.644, 2.65, 25.542], [7.891, 2.609, 23.582], [7.297, 8.439, 18.94], [9.948, 0.44, 19.134], [6.148, 7.899, 25.536], [7.895, 1.358, 25.167], [4.396, 10.384, 23.779], [2.645, 4.018, 24.067], [4.128, 6.265, 20.441], [4.114, 0.65, 18.269], [2.616, 1.266, 21.146], [9.183, 5.221, 18.321], [6.145, 9.271, 24.064], [9.644, 9.274, 24.053], [4.317, 2.396, 21.468], [1.088, 3.026, 17.818], [1.141, 6.22, 20.787], [4.396, 6.604, 25.163], [2.639, 7.902, 25.534], [9.638, 2.654, 25.544], [7.891, 7.859, 23.574], [9.752, 5.177, 20.256], [9.38, 7.16, 20.353], [9.646, 5.464, 25.586], [4.395, 5.133, 23.773], [6.186, 4.875, 18.308], [9.646, 7.904, 25.524], [4.646, 7.992, 21.408], [4.392, 2.605, 23.583], [2.644, 9.27, 24.059], [4.288, 3.694, 19.884], [9.906, 1.412, 20.983], [6.49, 6.8, 21.094], [5.651, 1.093, 20.976], [0.696, 8.117, 21.383], [9.647, 0.21, 25.584], [6.146, 5.458, 25.587], [9.554, 9.065, 22.007], [6.202, 9.148, 21.984], [7.84, 8.443, 20.944], [2.641, 0.207, 25.587], [7.914, 4.207, 20.26], [7.895, 5.136, 23.771], [0.898, 7.858, 23.57], [6.142, 2.65, 25.537], [9.644, 4.021, 24.067], [5.967, 3.723, 21.919], [0.752, 9.596, 20.039], [0.776, 8.992, 15.211], [7.503, 4.95, 14.407], [2.383, 4.839, 18.211], [1.468, 1.178, 18.681], [1.087, 2.657, 14.428], [5.025, 1.248, 15.515], [7.035, 2.918, 16.321], [7.564, 0.873, 14.708], [6.169, 0.083, 19.05], [2.846, 2.934, 16.627], [5.731, 5.358, 15.364], [3.121, 0.908, 16.403], [7.332, 8.434, 13.872], [0.815, 1.243, 16.165], [0.497, 6.678, 16.653], [8.377, 8.616, 15.553], [8.797, 7.606, 17.539], [8.84, 9.411, 12.827], [9.933, 10.238, 15.531], [2.69, 1.268, 14.294], [2.141, 8.008, 16.457], [0.201, 3.886, 16.239], [0.352, 8.337, 11.649], [3.954, 10.054, 13.711], [0.832, 3.718, 19.831], [2.343, 5.455, 12.357], [9.036, 5.608, 15.441], [7.724, 2.07, 21.281], [6.939, 2.111, 19.107], [2.334, 8.787, 18.18], [4.298, 4.548, 17.141], [3.669, 6.571, 16.157], [7.475, 6.543, 13.303]]}, "structure_after_r2SCAN": {"cell_angstrom": [10.5, 10.5, 31.0], "elements": "O Si O O O Si Si Si Si O O Si O O Si O O Si O O O Si O O O O O Si Si Si O O O O O Si O Si O Si O O O Si Si O O O Si Si O O Si O Si O O O O O O Si O O Si O O O O O O Si Hf O O Hf O Hf O Hf O O Hf O Hf O O O O O Hf Hf Hf O O Hf O O O Hf O Hf O Hf O O O O Hf Hf Hf Hf O Hf O O O Hf O O O O O Hf O Hf O O O O Hf O O O O Hf O O O O O Hf O O O Zr O O Dy O O O Zr O O Zr Zr O O O Dy O Zr O Zr O O Dy O Dy O Dy O O Dy O O", "tags": "000101101000011110101101111000110100010111000001100111101000011001010111222211211122221111112221221122221111221112222112212122111112211121222211111111111111111111111111111111111", "positions_angstrom": [[9.705, 2.914, 5.487], [5.353, 4.503, 6.898], [2.316, 9.972, 6.012], [5.807, 3.72, 10.83], [0.91, 6.389, 7.828], [0.27, 5.734, 15.221], [4.492, 2.732, 11.144], [0.956, 6.766, 6.229], [1.972, 8.615, 11.222], [6.154, 0.969, 8.094], [7.594, 1.298, 5.925], [10.492, 2.656, 8.638], [0.578, 3.699, 7.542], [8.414, 8.314, 10.547], [4.839, 6.574, 14.543], [2.218, 7.229, 10.362], [2.106, 9.98, 10.346], [9.18, 1.547, 6.264], [5.704, 10.257, 10.224], [6.654, 5.392, 6.519], [4.265, 5.994, 13.185], [6.639, 1.458, 15.512], [1.204, 1.643, 9.016], [9.993, 1.418, 13.25], [1.329, 6.166, 14.081], [5.532, 8.028, 14.403], [8.123, 3.331, 13.031], [7.882, 5.614, 7.524], [3.874, 9.891, 6.549], [2.011, 6.292, 9.013], [9.695, 2.454, 17.658], [6.707, 6.179, 10.287], [5.508, 2.968, 6.381], [0.45, 4.453, 12.136], [10.183, 0.298, 5.914], [0.75, 9.684, 6.477], [4.953, 0.424, 5.846], [8.147, 6.879, 9.85], [9.308, 1.839, 7.862], [10.497, 4.719, 10.632], [10.037, 10.43, 10.338], [3.281, 3.527, 11.818], [0.666, 5.363, 5.405], [6.073, 1.426, 6.528], [3.725, 6.947, 6.711], [9.153, 5.271, 6.68], [5.13, 4.514, 8.519], [1.504, 4.999, 9.872], [8.431, 1.754, 12.998], [10.303, 4.247, 6.221], [4.221, 5.457, 6.254], [9.922, 3.372, 9.944], [0.9, 0.098, 9.447], [6.22, 9.752, 12.642], [6.307, 4.708, 9.662], [3.804, 10.355, 8.113], [7.733, 1.16, 11.624], [2.442, 7.147, 5.775], [4.506, 8.368, 6.474], [0.769, 9.697, 8.111], [0.193, 8.203, 6.012], [6.288, 0.443, 11.583], [3.412, 9.521, 15.453], [7.91, 7.113, 8.175], [4.909, 0.551, 9.062], [2.969, 8.549, 12.428], [7.689, 4.542, 8.745], [4.218, 1.869, 9.754], [3.37, 6.848, 8.307], [5.14, 1.514, 12.088], [9.468, 5.955, 10.266], [9.568, 9.2, 11.321], [0.985, 6.79, 24.622], [0.976, 2.787, 23.054], [0.985, 5.313, 23.238], [4.483, 1.536, 24.634], [9.996, 4.138, 21.438], [2.842, 10.323, 19.086], [2.734, 5.639, 25.054], [1.007, 2.667, 21.003], [4.665, 9.39, 19.387], [9.799, 9.813, 17.1], [6.232, 4.199, 23.528], [6.235, 0.387, 25.06], [0.981, 1.532, 24.633], [7.981, 10.566, 23.239], [8.182, 10.61, 19.657], [2.708, 4.014, 21.385], [2.756, 8.95, 21.194], [6.963, 0.442, 16.715], [2.696, 5.15, 19.629], [6.078, 5.202, 19.824], [7.983, 6.788, 24.624], [4.479, 8.036, 23.046], [0.983, 10.568, 23.232], [7.959, 3.67, 17.648], [2.732, 2.829, 25.008], [7.978, 2.789, 23.048], [7.277, 8.657, 18.518], [10.013, 0.614, 18.609], [6.235, 8.079, 25.002], [7.982, 1.537, 24.632], [4.484, 10.564, 23.245], [2.733, 4.197, 23.532], [4.223, 6.401, 19.934], [4.203, 0.749, 17.796], [2.698, 1.449, 20.6], [9.366, 5.236, 17.816], [6.232, 9.45, 23.53], [9.732, 9.453, 23.518], [4.408, 2.566, 20.921], [1.149, 3.197, 17.225], [1.223, 6.386, 20.25], [4.483, 6.783, 24.629], [2.726, 8.082, 24.999], [9.725, 2.833, 25.01], [7.978, 8.039, 23.039], [9.867, 5.319, 19.736], [9.443, 7.334, 19.702], [9.734, 5.644, 25.052], [4.482, 5.312, 23.239], [6.352, 5.039, 17.837], [9.733, 8.084, 24.989], [4.736, 8.13, 20.892], [4.479, 2.785, 23.049], [2.731, 9.45, 23.524], [4.389, 3.858, 19.297], [9.991, 1.634, 20.432], [6.584, 6.956, 20.615], [5.737, 1.256, 20.469], [0.808, 8.291, 20.832], [9.734, 0.389, 25.05], [6.233, 5.637, 25.052], [9.664, 9.192, 21.485], [6.278, 9.323, 21.455], [7.934, 8.608, 20.487], [2.728, 0.387, 25.053], [8.02, 4.348, 19.762], [7.982, 5.316, 23.236], [0.985, 8.038, 23.035], [6.23, 2.83, 25.003], [9.731, 4.201, 23.533], [6.043, 3.888, 21.387], [0.818, 9.827, 19.557], [0.87, 9.083, 14.838], [7.594, 4.902, 14.098], [2.45, 4.955, 17.679], [1.612, 1.301, 18.036], [1.247, 2.621, 13.768], [5.111, 1.261, 15.064], [7.082, 3.047, 15.831], [7.735, 1.02, 14.32], [6.26, 0.157, 18.574], [2.986, 3.001, 16.134], [5.877, 5.403, 15.096], [3.064, 0.981, 16.011], [7.418, 8.354, 13.621], [0.832, 1.405, 15.623], [0.458, 6.848, 16.417], [8.439, 8.623, 15.263], [8.895, 7.736, 17.238], [8.993, 9.492, 12.792], [9.986, 10.285, 15.045], [2.762, 1.154, 13.887], [2.209, 8.007, 16.056], [0.581, 4.134, 15.498], [0.415, 8.35, 11.579], [4.157, 10.029, 13.527], [0.935, 3.85, 19.302], [2.442, 5.682, 12.251], [9.127, 5.673, 15.044], [7.81, 2.221, 20.772], [7.077, 2.235, 18.619], [2.388, 8.791, 17.808], [4.414, 4.553, 16.771], [3.76, 6.569, 15.789], [7.529, 6.496, 12.984]]}, "notes_on_the_results": {"known_limit": "Where our DFT code holds a lanthanide's 4f shell in the core, it uses pslibrary's PAW files with an added f projector. That projector was set by agreement with VASP, so a repeat in VASP isn't wholly independent. "}, "run_times": ["melt and quench of 2 cells with the learned potential PET-MAD, 64 runs (177 atoms): 2,281 to 5,021 s each on 4 vCPUs (AMD EPYC, Intel Xeon).", "r²SCAN relaxation in our DFT code, 128 runs (177 atoms): 111 to 1,542 s each on 16 vCPUs (AMD EPYC, Intel Xeon).", "HSE06 single point in our DFT code, 4 runs (177 atoms): 526 to 774 s each on 16 vCPUs (AMD EPYC)."]}